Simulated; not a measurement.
{"fragment": "Ru(CH3NC(CH3)NCH2)", "formula": "RuC4H8N2", "face": "Ru(10-11)", "about": "Part of a network of reactions for the thermal atomic layer deposition of Ru on itself. The slab was cut from the crystal at rev-vdW-DF2's lattice (a = 2.711, c = 4.276 Å), and is 6.5 Å thick, with its lowest 50% of atoms held. In rev-vdW-DF2 its surface energy is 10% above that of the lowest face that was tried, (0001). In rev-vdW-DF2's tests of this slab with Cl, CO and an adatom, a finer k-mesh than the energies' moved an energy of adsorption by up to 0.02 eV (1.0%), a wider cell (where the site was the same) by 0.008 eV (0.4%), and more held layers by 0.09 eV (4.8%), where the percentages are of those energies' mean size.", "method": "Plane-wave PAW DFT. rev-vdW-DF2 made the structures and vibrations, from starts that learned potentials proposed, and r²SCAN+rVV10, optB88-vdW and RPBE are single points on those structures. optB88-vdW is close kin to rev-vdW-DF2, so their agreement shows little, and RPBE has no dispersion, so it binds large fragments too weakly. A star marks what is adsorbed. Each fragment is alone in its cell on a clean face, where a film that grows is crowded and rough. Energies are electronic, with no zero-point energy unless they say so. The slab is Ru56, with its lowest 28 atoms held, in a cell of 0.93 nm² by 25 Å, with a dipole correction. Its k-mesh is 2×2 shifted for structures and 3×3 for energies, which are extrapolated from a Gaussian smearing of 0.2 eV. Each energy had a search for lower electronic states. rev-vdW-DF2's also tested for a magnet, and the other methods have spin only where it found one. Free molecules and solids were relaxed in rev-vdW-DF2 too, in cells and meshes of their own, and each method has one cutoff for them and the slab. Atoms count as bonded within 1.22 times the sum of their covalent radii plus 0.1 Å, and hollows of different stacking aren't told apart. Wavenumbers are with the slab held still, so by the reduced mass the stretch of a bond to one of its atoms is too low, by up to about half where that atom is much the lighter.", "search": "The learned potential PET-MAD relaxed 112 starts, which were made by docking it at random sites. It then tried 96 changes to the lowest. Another learned potential relaxed 144 more starts. DFT relaxed 5 of the proposed structures.", "known_errors": ["Against 9 binding energies of H, O and small molecules on Ru, Rh and Ir, derived from measurements, the mean absolute error was 0.33 eV (29% of the mean size) in rev-vdW-DF2, 0.49 (43%) in r²SCAN+rVV10, 0.33 (29%) in optB88-vdW and 0.29 (25%) in RPBE. In rev-vdW-DF2, all of them were too strong. RPBE's error is mostly that of NH₃ and two alkanes, which it binds too weakly or not at all. In rev-vdW-DF2, 7 differences between them of over 0.2 eV (0.61 on average) were 25% off, and 100% had the right sign. So rev-vdW-DF2 missed our pass mark (0.2 eV and 25%, with differences under 50% off and 85% right in sign). Trends between faces are barely tested. No measured case had a halogen, a precursor or a large ligand, or was on Mo or a compound.", "In all 26 whole reactions that were checked against tabulated enthalpies (of metal halides, carbonyls and RuO₄), all four methods put the way from the gaseous precursor to the film too far uphill, by a mean 1.6 to 1.9 eV a molecule (47% to 57% of the mean size). Their spread doesn't show this error, and how it's shared among the steps is unknown.", "A random 75 early fragments were searched again, about three times as hard and from another seed. In rev-vdW-DF2 that found a state over 0.1 eV lower (3% of a mean formation energy) in 6 of them, by at most 0.8 eV. The larger ones among them had had about 50 to 65 starts on PET-MAD, where later ones have 112."], "first_starts_that_became_something_else_on_PET-MAD": {"RuH(CH3NC(CH3)NCH)*": 3, "Ru* + CH3NC(CH3)NCH2*": 2, "Ru(CH3CNCH3)(CH2N)*": 1, "RuH(CH2NC(CH3)NCH2)*": 1}, "formation_energy_eV": {"reaction": "Ru(solid) + 4 CH4(g) + 2 NH3(g) → Ru(CH3NC(CH3)NCH2)* + 7 H2(g)", "rev-vdW-DF2": 3.5, "r²SCAN+rVV10": 3.95, "optB88-vdW": 3.38, "RPBE": 5.58, "range": "2.20 eV, 54% of their mean size (0.57 eV without RPBE)", "signs": "agree"}, "in_rev-vdW-DF2": {"bonded": "Ru to 4 Ru; C to 1 Ru; N to 2 Ru", "bonds_to_the_slab_Å": {"Ru1–Ru(s)": [2.46, 2.48, 2.53, 2.56], "C2–Ru(s)": [2.13], "N5–Ru(s)": [2.08, 2.2]}, "own_bonds_Å": {"C2–N5": 1.47, "N5–C6": 1.38, "C6–C7": 1.5, "Ru1–N11": 2.08, "C6–N11": 1.32, "N11–C12": 1.46}, "bader_charge_e": -0.38, "bader_charges_e": {"Ru1": 0.18, "C2": 0.13, "N5": -1.06, "C6": 0.98, "C7": 0.02, "N11": -1.11, "C12": 0.32}, "work_function_eV": {"clean": 5.2, "with_it": 3.67}, "d_band_centre_of_the_bonded_atoms_when_clean_eV": -1.38, "largest_move_of_a_slab_atom_Å": 0.1, "wavenumbers_cm-1": "51 83 90 117 132 158 162 186 187 222 237 297 328 355 491 534 545 614 642 818 933 987 1004 1044 1069 1103 1106 1123 1281 1346 1380 1396 1413 1425 1427 1441 1495 2888 2913 2936 2955 2976 2991 3012 3047", "poses_and_their_eV_above_it_on_the_structures_mesh": [["Ru to 4 Ru; C to 1 Ru; N to 2 Ru", 0.0], ["Ru to 4 Ru; C to 1 Ru; N to 2 Ru; N to 1 Ru", 0.0], ["Ru to 5 Ru; C to 2 Ru; H to 1 Ru; N to 2 Ru", 0.04], ["Ru to 4 Ru; C to 1 Ru; N to 1 Ru", 0.05], ["Ru to 4 Ru; C to 2 Ru; H to 1 Ru; N to 1 Ru", 0.07]], "structure_Å": "Ru1 0.00 0.00 1.53; C2 -3.29 -2.73 1.82; H3 -3.59 -3.67 2.30; H4 -3.74 -1.86 2.34; N5 -1.84 -2.56 1.71; C6 -0.99 -2.55 2.80; C7 -1.06 -3.67 3.79; H8 -0.11 -4.22 3.80; H9 -1.85 -4.38 3.51; H10 -1.24 -3.30 4.81; N11 -0.14 -1.55 2.91; C12 0.91 -1.62 3.93; H13 0.49 -1.72 4.94; H14 1.51 -0.70 3.90; H15 1.58 -2.47 3.73; Ru(s) 1.16 1.47 -0.22; Ru(s) 1.13 -1.26 -0.26; Ru(s) -1.47 1.47 0.09; Ru(s) -1.52 -1.31 0.08; Ru(s) -3.77 -2.64 -0.25; Ru(s) -1.48 -3.96 0.05"}, "run_times": ["a search for a fragment's poses with the learned potential PET-MAD (71 atoms): 746 s on 16 vCPUs (AMD EPYC).", "relaxations with a learned potential, and not DFT (71 atoms): 27 s on one shared H100.", "rev-vdW-DF2 relaxation of a slab, 6 runs (56 to 71 atoms): 27 to 596 s each on 16 vCPUs (AMD EPYC, Intel Xeon).", "rev-vdW-DF2 single point on a slab, with a search for lower electronic states, 4 runs (56 to 71 atoms): 19 to 451 s each on 16 vCPUs (AMD EPYC, Intel Xeon).", "r²SCAN+rVV10 single point on a slab, with a search for lower electronic states, 2 runs (56 to 71 atoms): 107 to 161 s each on 16 vCPUs (AMD EPYC).", "optB88-vdW single point on a slab, with a search for lower electronic states, 2 runs (56 to 71 atoms): 58 to 68 s each on 16 vCPUs (AMD EPYC, Intel Xeon).", "RPBE single point on a slab, with a search for lower electronic states, 2 runs (56 to 71 atoms): 29 to 47 s each on 16 vCPUs (AMD EPYC, Intel Xeon).", "rev-vdW-DF2 force constants of an adsorbate by finite differences in the DFT code, 3 runs (71 atoms): 558 to 1,099 s each on 16 vCPUs (Intel Xeon)."]}